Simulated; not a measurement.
{"formula": "Ca3Si5", "space_group": "Fdd2", "property": "Bader charges", "method": {"name": "r²SCAN, with Bader's analysis of the density", "program": "our DFT code", "known_error": "In our tests on over 100 crystals, our DFT code's and VASP's mean charges of an element differed by 0.01 e in the median, and by about 0.3 e at most, in perchlorates, where our DFT code's match a calculation with all the electrons."}, "notes": ["Sites are numbered by element in the order of the structure's list, and are given only where an element's atoms differ by 0.05 e or more.", "A Bader charge is not an oxidation state: in a salt it's usually smaller, and in an alloy it also counts how the atoms share the space.", "Our own script averages the atoms' charges, and gives any maximum of the density on a bond between two like atoms of a non-metal or metalloid to those atoms.", "Electrons between the atoms, as in an electride, count as an atom's unless the density has a maximum there."], "values": {"mean_charges_e": {"Ca": 1.38, "Si": -0.83}, "charges_of_unlike_sites_e": {"Si1": -0.72, "Si2": -0.85, "Si3": -0.87}, "mean_basin_volumes_Å3": {"Ca": 14.3, "Si": 27.3}}, "structure": {"cell": {"a": 5.846, "b": 17.678, "c": 13.883}, "sites": [["Ca", "8a", 0, 0, 0], ["Ca", "16b", 0.0181, 0.1694, 0.5023], ["Si", "8a", 0, 0, 0.5749], ["Si", "16b", 0.0115, 0.1633, 0.0848], ["Si", "16b", 0.0192, 0.1691, 0.9162]], "relaxed_in": "r²SCAN", "starting_structure": "a calculated one from the Alexandria database"}, "ground_state": {"method": "r²SCAN", "program": "our DFT code", "energy_above_hull_meV_per_atom": 58, "magnetic_order": "none"}, "notes_on_the_results": {"notes": ["The remaining notes are on the crystal's structure and ground state.", "Another structure of this formula, one built by analogy with a form of Yb₃Si₅, in space group P-62m, lies 15 meV per atom below the crystal."]}, "run_times": {"this_property": ["Our DFT code, r²SCAN single point with Bader charges (16 atoms, 324 k-points): 14 s on 16 vCPUs (AMD EPYC)."]}}